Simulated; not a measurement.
{"fragment": "CH2CHCCH", "formula": "C4H4", "face": "Rh(100)", "about": "Part of a network of reactions for the thermal atomic layer deposition of Rh on itself. The slab was cut from the crystal at rev-vdW-DF2's lattice (a = 3.811 Å), and is 7.6 Å thick, with its lowest 60% of atoms held. In rev-vdW-DF2 its surface energy is 14% above that of the lowest face that was tried, (111). In rev-vdW-DF2's tests of this slab with Cl, CO and an adatom, a finer k-mesh than the energies' moved an energy of adsorption by up to 0.01 eV (0.6%), a wider cell (where the site was the same) by 0.007 eV (0.4%), and more held layers by 0.02 eV (1.1%), where the percentages are of those energies' mean size.", "method": "Plane-wave PAW DFT. rev-vdW-DF2 made the structures and vibrations, from starts that learned potentials proposed, and r²SCAN+rVV10, optB88-vdW and RPBE are single points on those structures. optB88-vdW is close kin to rev-vdW-DF2, so their agreement shows little, and RPBE has no dispersion, so it binds large fragments too weakly. A star marks what is adsorbed. Each fragment is alone in its cell on a clean face, where a film that grows is crowded and rough. Energies are electronic, with no zero-point energy unless they say so. The slab is Rh80, with its lowest 48 atoms held, in a cell of 1.16 nm² by 22.5 Å, with a dipole correction. Its k-mesh is 2×2 shifted for structures and 3×3 for energies, which are extrapolated from a Gaussian smearing of 0.2 eV. Each energy had a search for lower electronic states. rev-vdW-DF2's also tested for a magnet, and the other methods have spin only where it found one. Free molecules and solids were relaxed in rev-vdW-DF2 too, in cells and meshes of their own, and each method has one cutoff for them and the slab. Atoms count as bonded within 1.22 times the sum of their covalent radii plus 0.1 Å, and hollows of different stacking aren't told apart. Wavenumbers are with the slab held still, so by the reduced mass the stretch of a bond to one of its atoms is too low, by up to about half where that atom is much the lighter.", "search": "The learned potential PET-MAD relaxed 112 starts, which were made by docking it at random sites. It then tried 64 changes to the lowest. Another learned potential relaxed 144 more starts. DFT relaxed 4 of the proposed structures.", "known_errors": ["Against 9 binding energies of H, O and small molecules on Ru, Rh and Ir, derived from measurements, the mean absolute error was 0.33 eV (29% of the mean size) in rev-vdW-DF2, 0.49 (43%) in r²SCAN+rVV10, 0.33 (29%) in optB88-vdW and 0.29 (25%) in RPBE. In rev-vdW-DF2, all of them were too strong. RPBE's error is mostly that of NH₃ and two alkanes, which it binds too weakly or not at all. In rev-vdW-DF2, 7 differences between them of over 0.2 eV (0.61 on average) were 25% off, and 100% had the right sign. So rev-vdW-DF2 missed our pass mark (0.2 eV and 25%, with differences under 50% off and 85% right in sign). Trends between faces are barely tested. No measured case had a halogen, a precursor or a large ligand, or was on Mo or a compound.", "A random 75 early fragments were searched again, about three times as hard and from another seed. In rev-vdW-DF2 that found a state over 0.1 eV lower (3% of a mean formation energy) in 6 of them, by at most 0.8 eV. The larger ones among them had had about 50 to 65 starts on PET-MAD, where later ones have 112."], "first_starts_that_became_something_else_on_PET-MAD": {"CH2CCCH* + H*": 3, "CH2CHCC* + H*": 3, "CHCHCCH* + H*": 1, "CHCH2CCH*": 1}, "adsorption_energy_eV": {"reaction": "CH2CHCCH(g) → CH2CHCCH*", "rev-vdW-DF2": -4.14, "r²SCAN+rVV10": -4.63, "optB88-vdW": -3.92, "RPBE": -2.74, "range": "1.89 eV, 49% of their mean size (0.71 eV without RPBE)", "signs": "agree"}, "formation_energy_eV": {"reaction": "4 CH4(g) → CH2CHCCH* + 6 H2(g)", "rev-vdW-DF2": 2.76, "r²SCAN+rVV10": 3.0, "optB88-vdW": 2.87, "RPBE": 4.38, "range": "1.62 eV, 50% of their mean size (0.24 eV without RPBE)", "signs": "agree"}, "desorption": {"about": "Whole, by detailed balance with an ideal gas, assuming that every collision sticks with no barrier, on 15 sites a nm². It may react sooner. The adsorbate's atoms vibrate harmonically on a rigid slab, with imaginary modes and those under 50 cm⁻¹ raised to that, which understates the entropy of what is loosely bound.", "°C": [200, 300, 400], "rev-vdW-DF2_zero_point_change_on_adsorbing_eV": 0.0, "free_energy_of_adsorption_at_10_Pa_eV": {"rev-vdW-DF2": [-2.72, -2.42, -2.12], "r²SCAN+rVV10": [-3.21, -2.91, -2.61], "optB88-vdW": [-2.5, -2.2, -1.9], "RPBE": [-1.32, -1.02, -0.72]}, "log10_rate_constant_per_s": {"rev-vdW-DF2": [-24.9, -17.2, -11.9], "r²SCAN+rVV10": [-30.1, -21.5, -15.5], "optB88-vdW": [-22.6, -15.3, -10.2], "RPBE": [-10.0, -4.9, -1.4], "range": [20.1, 16.6, 14.1], "range_without_RPBE": [7.5, 6.2, 5.3]}}, "in_rev-vdW-DF2": {"bonded": "C to 2 Rh (×2); C to 1 Rh (×2)", "bonds_to_the_slab_Å": {"C1–Rh(s)": [2.07, 2.1], "C3–Rh(s)": [2.01, 2.1], "C4–Rh(s)": [2.18], "C6–Rh(s)": [2.15]}, "own_bonds_Å": {"C1–H2": 1.1, "C1–C3": 1.43, "C3–C4": 1.43, "C4–H5": 1.1, "C4–C6": 1.47, "C6–H7": 1.12, "C6–H8": 1.1}, "bader_charge_e": -0.44, "bader_charges_e": {"C1": -0.22, "H2": 0.07, "C3": -0.21, "C4": -0.05, "H5": 0.06, "C6": -0.13, "H7": 0.01, "H8": 0.05}, "work_function_eV": {"clean": 5.37, "with_it": 4.88}, "d_band_centre_of_the_bonded_atoms_when_clean_eV": -1.69, "largest_move_of_a_slab_atom_Å": 0.11, "wavenumbers_cm-1": "97 186 319 336 379 433 443 484 565 625 680 819 888 981 1020 1070 1084 1227 1338 1370 2635 2947 2995 3009", "poses_and_their_eV_above_it_on_the_structures_mesh": [["C to 2 Rh (×2); C to 1 Rh (×2)", 0.0], ["C to 2 Rh (×2); C to 1 Rh (×2)", 0.24], ["C to 2 Rh (×2); C to 1 Rh (×2)", 0.33]], "structure_Å": "C1 0.00 0.00 1.50; H2 0.00 -0.53 2.47; C3 0.00 1.43 1.44; C4 0.80 2.45 2.05; H5 1.57 2.15 2.77; C6 0.51 3.88 1.93; H7 -0.60 4.11 1.96; H8 1.03 4.52 2.65; Rh(s) -1.29 -0.78 0.09; Rh(s) 1.35 -0.77 0.10; Rh(s) -1.37 1.89 0.03; Rh(s) 1.48 1.93 0.04; Rh(s) 1.36 4.57 0.08"}, "run_times": ["a search for a fragment's poses with the learned potential PET-MAD (88 atoms): 1,090 s on 16 vCPUs (Intel Xeon).", "relaxations with a learned potential, and not DFT (88 atoms): 23 s on one shared H100.", "rev-vdW-DF2 relaxation of a slab, 5 runs (80 to 88 atoms): 67 to 237 s each on 16 vCPUs (AMD EPYC, Intel Xeon).", "rev-vdW-DF2 single point on a slab, with a search for lower electronic states, 3 runs (80 to 88 atoms): 26 to 531 s each on 16 vCPUs (AMD EPYC).", "r²SCAN+rVV10 single point on a slab, with a search for lower electronic states, 2 runs (80 to 88 atoms): 163 to 309 s each on 16 vCPUs (AMD EPYC, Intel Xeon).", "optB88-vdW single point on a slab, with a search for lower electronic states, 2 runs (80 to 88 atoms): 78 to 98 s each on 16 vCPUs (AMD EPYC, Intel Xeon).", "RPBE single point on a slab, with a search for lower electronic states, 2 runs (80 to 88 atoms): 41 to 55 s each on 16 vCPUs (Intel Xeon).", "rev-vdW-DF2 force constants of an adsorbate by finite differences in the DFT code, 2 runs (88 atoms): 477 to 531 s each on 16 vCPUs (AMD EPYC)."]}